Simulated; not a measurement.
{"formula": "TlSc(SO4)2", "space_group": "P-3m1", "property": "large polarons", "method": {"name": "r²SCAN, by Fröhlich's model and Feynman's solution of it, from the band masses, the Born charges and the vibrations at Γ", "program": "dft", "known_error": "In our tests on six simple semiconductors and halides, the electrons' coupling lay within 20% of the value that follows from measurements in five (listed by Devreese, arXiv:cond-mat/0004497) and was half of it in CuCl (whose measured phonon we took from memory), and holes, edges of d or f bands and compounds of Pb, Bi or Po weren't tested."}, "notes": ["Spin–orbit coupling is left out. Where an edge is made of the levels of Tl, other than s levels, it can change that carrier's mass severalfold, and the other values change with the mass.", "Masses are in electron masses, at the polar phonons' energy from each band edge, and α is the Fröhlich coupling. The model leaves out short-range forces, which can trap a carrier whatever its α.", "Here k is in the reciprocal vectors of the cell that is given.", "The remaining notes are on the crystal's structure and ground state.", "The gap in r²SCAN is typically 20 to 30% too narrow, by our tests."], "caution": "Some of these results are doubtful; see the notes after them.", "structure": {"cell": {"a": 5.263, "c": 7.964}, "sites": [["Tl", "1a", 0, 0, 0], ["Sc", "1b", 0, 0, 0.5], ["S", "2d", "1/3", "2/3", 0.2775], ["O", "2d", "1/3", "2/3", 0.0957], ["O", "6i", 0.1811, 0.8189, 0.3431]], "relaxed_in": "r²SCAN", "starting_structure": "a calculated one from the Materials Cloud three-dimensional crystals database, as copied in the data set Massive Atomic Diversity"}, "values": {"electron_frohlich_coupling": null, "electron_polaron_binding_meV": null, "electron_polaron_mass_m_e": null, "hole_frohlich_coupling": null, "hole_polaron_binding_meV": null, "hole_polaron_mass_m_e": null, "mean_longitudinal_polar_phonon_meV": null}, "ground_state": {"method": "r²SCAN", "program": "dft", "energy_above_hull_meV_per_atom": 9, "magnetic_order": "none"}, "notes_on_the_results": {"notes": ["A vibration at Γ is imaginary, at 83i cm⁻¹, so the crystal would distort. That vibration's kinetic energy is 100% O.", "ε∞ is 2.78. What follows is for the undistorted crystal, and leaves out any vibration that stays imaginary with the long wave's own field. By the others, 1/ε∞ − 1/ε₀, as a mean over directions, is 0.275. The longitudinal polar modes that screen most lie between 5 and 153 meV. One mean stands for them only roughly. Of all this, only ε∞ counts as a value.", "Electrons, at A: the conductivity mass is 1.3, and α uses ⟨√m⟩² = 1.7. Summed over the polar modes, α is 8.05, and with a mean phonon of 37 meV the length √(ħ/2mω) is 7.8 Å. The polaron is bound by 360 meV, and its mass is 190. With the band's anisotropy, the coupling is taken to add to the polaron's mass as α = 10.45 would in a round band. By direction and band, the masses run from about 0.92 to 12 or more, so one mass stands for them only roughly. The polaron's binding and mass are unsure, since so strongly coupled a carrier may well trap itself and hop, which a large polaron's model doesn't describe. None of these numbers for the electrons counts as a value, since the crystal would distort.", "Holes, at M: the conductivity mass is 3.0, and α uses ⟨√m⟩² = 4.1. Summed over the polar modes, α is 12.61, and with a mean phonon of 37 meV the length √(ħ/2mω) is 5.0 Å. The polaron is bound by 736 meV, and its mass is 2800. With the band's anisotropy, the coupling is taken to add to the polaron's mass as α = 15.63 would in a round band. By direction and band, the masses run from about 1.7 to 36 or more, so one mass stands for them only roughly. The polaron's binding and mass are unsure, since so strongly coupled a carrier may well trap itself and hop, which a large polaron's model doesn't describe. None of these numbers for the holes counts as a value, since the crystal would distort, and since in r²SCAN another valley at a point near k = (0, 0, 0.02), or a flat stretch of the band, lies within 0.05 eV of their edge, and the model leaves that out.", "The remaining notes are on the crystal's structure and ground state.", "The crystal lies 9 meV per atom above another structure of this formula, one built by analogy with a form of TlScSe₂O₈, in space group C2/m."]}, "run_times": {"this_property": ["r²SCAN DFPT Γ-point phonons, permittivity and Born charges with their ground state (12 atoms, 75 k-points, further k-points of its own for the field's response): 15 s on 16 vCPUs (Intel Xeon).", "r²SCAN single point with band energies, 3 runs (12 atoms, 75 k-points): from 7 s (bands at 4 k-points) to 14 s (bands at 56 k-points) on 4 vCPUs (Intel Xeon), summing to 28 s.", "r²SCAN single point with band energies (12 atoms, 75 k-points, bands at 98 k-points): 8 s on 16 vCPUs (Intel Xeon).", "Together these used 8.0 vCPU-minutes."]}}